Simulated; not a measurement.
{"material": "GaN with Sr on 16.7% of the cation sites and Ge on 16.7% of the cation sites, stress-free", "series": ["GaN with 8 X on cation sites and 8 Ge on cation sites, in a cell of 48 formula units, stress-free: the element X changes", "GaN with 8 Sr on cation sites and 8 X on cation sites, in a cell of 48 formula units, stress-free: the element X changes", "GaN with n Sr on cation sites and n Ge on cation sites, in a cell of 48 formula units, stress-free: the number n changes"], "method": "Plane-wave PAW DFT in our DFT code, with static nuclei, in a neutral periodic cell of 48 formula units, Ga32Sr8Ge8N48. Structures were searched with the learned potential PET-MAD, which also proposed the steps, and relaxed on r²SCAN+rVV10's forces at the k-point (¼, ¼, ¼). Values in r²SCAN, PBEsol and LDA are each relaxed again in that functional, on its own lattice, and HSE06's are single points on the r²SCAN+rVV10 structures. Energies, gaps and charges are taken on four k-points that include Γ, after a search for lower electronic states, which also tries spin in the main method, and in the others if the gap is narrow. A gap is between the last filled and the first empty level there, a defect's included. The smooth cutoff is centred at 570 eV, or 510 eV in HSE06. The cell's size and c/a are free, and it keeps its hexagonal or cubic shape. The cations are in one fixed quasi-random arrangement. Coordinations are Hoppe's effective ones, with their weighted bond lengths. The layered structure is the wurtzite's own cell, relaxed with each column's mean buckling held at zero, so it needn't be a minimum. Rock salt and zinc blende have a quasi-random arrangement of their own. Two cells' levels are lined up by the mean electrostatic potential at their N atoms. There is no vibrational, surface or interface energy.", "known_errors": ["The checks against measurements give mean differences, for r²SCAN+rVV10 unless another method is named. Our marks were set beforehand. A value's is in brackets, and changes between compositions or stresses have to be within 50% of their size, with 80% going the right way.", "The lattice constant a, against AlScN and GaScN films: 0.8% off on 13 values (mark 1%); the changes are 31% off; 9 of 9 go the right way. This met our marks.", "The ratio c/a, against AlScN, AlBN, GaScN and ZnMgO films: 0.9% off on 20 values (mark 1.5%); the changes are 33% off; 12 of 12 go the right way. This met our marks.", "The HSE06 gap, against AlScN, AlBN, AlYN and ZnMgO films: 12% off on 13 values (mark 10%); the changes are 39% off; 7 of 8 go the right way. This missed our marks.", "The dopant's share past which rock salt is lower than wurtzite, against where it first appears in films: 33% off on 4 values (mark 25%). This missed our marks. It's 49% against 35 to 40% in AlScN, 37% against 58% in ZnMgO, and 19% against 30% in AlCrN.", "Other dopants weren't checked, nor the effects of vacancies or strain.", "VASP's r²SCAN+rVV10 differs by 1% on 7 energies (of 339 meV per formula unit on average).", "In undoped crystals, on 33 energies (of 350 meV per formula unit on average), the differences from the RPA are 3% for r²SCAN+rVV10, 5% for r²SCAN, 9% for PBEsol, 6% for LDA and 4% for HSE06.", "A doped cell's stress-free phases are searched twice, the second time harder. So a lower form may remain.", "Another quasi-random arrangement of the dopants changed 36 energies between phases by 5% on average, and 27 meV per formula unit at most."], "doubts": ["Some of these results are doubtful; see the notes after them."], "energy_over_the_wurtzite_phase_meV_per_formula_unit": {"layered hexagonal (held flat)": {"r²SCAN+rVV10": 442.6, "PBEsol": 405.4, "LDA": 420.3, "HSE06": 447.1, "methods_agree_on_the_sign": "yes among these, but the wurtzite phase isn't kept in r²SCAN"}, "zinc blende": {"r²SCAN+rVV10": 44.0, "PBEsol": 39.5, "LDA": 39.7, "HSE06": 46.3, "methods_agree_on_the_sign": "yes among these, but the wurtzite phase isn't kept in r²SCAN"}}, "lowest_of_these": {"r²SCAN+rVV10": "wurtzite", "PBEsol": "wurtzite", "LDA": "wurtzite", "HSE06": "wurtzite"}, "changes": {"from": "GaN, stress-free", "the layered hexagonal (held flat) phase's energy over the wurtzite phase's, in meV per formula unit": {"r²SCAN+rVV10": -47.6, "PBEsol": -62.7, "LDA": -66.7, "HSE06": -42.6, "methods_agree_on_the_sign": "yes among these, but the wurtzite phase isn't kept in r²SCAN"}, "the zinc blende phase's energy over the wurtzite phase's, in meV per formula unit": {"r²SCAN+rVV10": 30.3, "PBEsol": 27.9, "LDA": 28.9, "HSE06": 27.4, "methods_agree_on_the_sign": "yes among these, but the wurtzite phase isn't kept in r²SCAN"}, "the wurtzite phase's gap, in eV": {"r²SCAN+rVV10": -1.39, "PBEsol": -1.26, "LDA": -1.34, "HSE06": -1.45, "methods_agree_on_the_sign": "yes among these, but the wurtzite phase isn't kept in r²SCAN"}, "the wurtzite phase's last filled and first empty levels, in eV": {"HSE06": [0.55, -0.9]}}, "phases": {"wurtzite": {"search": "PET-MAD relaxed 27 starts, of which 0 kept this phase, and r²SCAN+rVV10 refined 2.", "r²SCAN+rVV10": {"a_A": 3.297, "c_A": 5.337, "c_over_a": 1.619, "mean_u": 0.3792, "least_and_most_buckling_of_a_column_A": [0.19, 0.8], "volume_per_cation_site_A3": 25.11, "by_element": {"Ga": {"coordination": 3.8, "bond_A": 1.955, "bader_charge_e": 1.63}, "Sr": {"coordination": 4.2, "bond_A": 2.41, "bader_charge_e": 1.45}, "Ge": {"coordination": 3.8, "bond_A": 1.884, "bader_charge_e": 2.01}, "N": {"coordination": 3.3, "bond_A": 1.944, "bader_charge_e": -1.67}}}, "PBEsol": {"a_A": 3.301, "c_A": 5.341}, "LDA": {"a_A": 3.27, "c_A": 5.289}, "gap_eV": {"r²SCAN+rVV10": 0.98, "PBEsol": 0.63, "LDA": 0.79, "HSE06": 1.81}}, "layered hexagonal (held flat)": {"r²SCAN+rVV10": {"a_A": 3.457, "c_A": 4.883, "c_over_a": 1.413, "mean_u": 0.5, "least_and_most_buckling_of_a_column_A": [0.0, 0.0], "volume_per_cation_site_A3": 25.26, "by_element": {"Ga": {"coordination": 3.5, "bond_A": 1.955, "bader_charge_e": 1.62}, "Sr": {"coordination": 4.6, "bond_A": 2.42, "bader_charge_e": 1.45}, "Ge": {"coordination": 4.0, "bond_A": 1.907, "bader_charge_e": 2.02}, "N": {"coordination": 3.1, "bond_A": 1.946, "bader_charge_e": -1.66}}}, "r²SCAN": {"a_A": 3.457, "c_A": 4.977}, "PBEsol": {"a_A": 3.469, "c_A": 4.829}, "LDA": {"a_A": 3.439, "c_A": 4.751}, "gap_eV": {"r²SCAN+rVV10": 0.87, "r²SCAN": 0.85, "PBEsol": 0.5, "LDA": 0.63, "HSE06": 1.63}, "last_filled_and_first_empty_levels'_shifts_from_the_wurtzite_phase_eV": {"HSE06": [-0.05, -0.23]}}, "rock salt": {"search": "PET-MAD relaxed 27 starts, of which 0 kept this phase, and r²SCAN+rVV10 refined 2.", "not_found": "In r²SCAN+rVV10 it distorted past our own limit of 0.40 Å rms. It ended 0.70 Å rms from that lattice's sites. That end lies at +477.6 meV per formula unit from the wurtzite phase."}, "zinc blende": {"search": "PET-MAD relaxed 51 starts, of which 51 kept this phase, and r²SCAN+rVV10 refined 2.", "r²SCAN+rVV10": {"a_A": 4.648, "volume_per_cation_site_A3": 25.1, "by_element": {"Ga": {"coordination": 3.8, "bond_A": 1.958, "bader_charge_e": 1.62}, "Ge": {"coordination": 3.9, "bond_A": 1.892, "bader_charge_e": 2.0}, "Sr": {"coordination": 4.0, "bond_A": 2.381, "bader_charge_e": 1.44}, "N": {"coordination": 3.4, "bond_A": 1.948, "bader_charge_e": -1.65}}}, "r²SCAN": {"a_A": 4.66}, "PBEsol": {"a_A": 4.654}, "LDA": {"a_A": 4.61}, "gap_eV": {"r²SCAN+rVV10": 0.8, "r²SCAN": 0.82, "PBEsol": 0.45, "LDA": 0.59, "HSE06": 1.66}, "last_filled_and_first_empty_levels'_shifts_from_the_wurtzite_phase_eV": {"HSE06": [0.08, -0.06]}}}, "r²SCAN+rVV10_structure_of_the_wurtzite_phase": {"cell_A": [[9.89, 0.0, 0.0], [0.0, 11.42, 0.0], [0.0, 0.0, 10.674]], "fractional_positions": {"Ga": "0.9937 0.0039 0.9972; 0.1755 0.2446 0.9994; 0.0032 0.1522 0.2460; 0.9983 0.9998 0.5001; 0.1615 0.2593 0.4994; 0.9959 0.1705 0.7469; 0.1610 0.4202 0.7303; 0.9860 0.6669 0.2549; 0.1607 0.9142 0.2513; 0.9969 0.5012 0.5061; 0.9953 0.6637 0.7440; 0.1494 0.9057 0.7487; 0.3347 0.1576 0.2518; 0.5032 0.4206 0.2527; 0.5034 0.2577 0.4908; 0.3289 0.5028 0.0233; 0.5024 0.7280 0.0024; 0.5137 0.9156 0.2617; 0.5204 0.7506 0.4984; 0.5183 0.8994 0.7495; 0.8413 0.2578 0.9912; 0.6729 0.1658 0.2575; 0.6721 0.0023 0.5031; 0.8377 0.2466 0.4975; 0.6694 0.1760 0.7361; 0.8407 0.4154 0.7429; 0.6714 0.4954 0.0077; 0.8295 0.9174 0.2655; 0.6732 0.4991 0.4985; 0.8325 0.7549 0.5109; 0.6773 0.6609 0.7425; 0.8383 0.9315 0.7432", "Sr": "0.1593 0.3963 0.2417; 0.3282 0.9828 0.9923; 0.3346 0.9981 0.4960; 0.3292 0.1564 0.7384; 0.5115 0.4205 0.7689; 0.3350 0.6953 0.7589; 0.6461 0.0284 0.9933; 0.8214 0.7659 0.9803", "Ge": "0.0019 0.4971 0.9961; 0.1587 0.7368 0.0080; 0.1456 0.7484 0.4946; 0.5028 0.2672 0.0147; 0.3363 0.6672 0.2540; 0.3254 0.4990 0.5028; 0.8328 0.4168 0.2477; 0.6726 0.6662 0.2609", "N": "0.9924 0.9889 0.1867; 0.1684 0.1996 0.1713; 0.0021 0.1651 0.4312; 0.1625 0.4282 0.4578; 0.0076 0.0092 0.6815; 0.1349 0.2650 0.6771; 0.0090 0.1719 0.9339; 0.1648 0.4166 0.9613; 0.9655 0.5134 0.1728; 0.1630 0.7413 0.1926; 0.9931 0.6616 0.4388; 0.1335 0.8943 0.4270; 0.9971 0.5032 0.6896; 0.1273 0.7562 0.6625; 0.0264 0.6445 0.9313; 0.1228 0.8797 0.9361; 0.3393 0.9862 0.2289; 0.5086 0.2499 0.1960; 0.3295 0.2052 0.4259; 0.4975 0.4317 0.4391; 0.3319 0.9460 0.7237; 0.5212 0.2429 0.6603; 0.3555 0.1946 0.9546; 0.4959 0.4244 0.9995; 0.3504 0.5157 0.2063; 0.5082 0.7405 0.2007; 0.3217 0.6694 0.4369; 0.5355 0.9015 0.4356; 0.3160 0.5007 0.6713; 0.5418 0.7502 0.6681; 0.3220 0.6644 0.9850; 0.5216 0.8695 0.9256; 0.6735 0.0026 0.2137; 0.8384 0.2590 0.1848; 0.6733 0.1706 0.4364; 0.8394 0.4140 0.4261; 0.6686 0.0064 0.6884; 0.8368 0.2525 0.6827; 0.6620 0.2299 0.9210; 0.8457 0.4234 0.9365; 0.6758 0.5034 0.2006; 0.8225 0.7514 0.2134; 0.6761 0.6602 0.4347; 0.8361 0.9176 0.4507; 0.7046 0.5097 0.6703; 0.8375 0.7565 0.6996; 0.6363 0.6325 0.9204; 0.8415 0.9600 0.9137"}}, "notes_on_the_results": {"doubts": ["In r²SCAN, the wurtzite phase had 1 of its 24 columns turn over. It ended with a mean buckling of 0.64 Å, 0 columns flat, and its atoms 0.23 Å rms sideways from their sites."]}, "run_times": ["one phase's search with PET-MAD, and its r²SCAN+rVV10 relaxations in our DFT code, 6 runs (96 atoms): 120 to 786 s each on 8 vCPUs (AMD EPYC, AMD EPYC 9755).", "one route's r²SCAN+rVV10 relaxations and elastic bands in our DFT code, with starts and steps from PET-MAD (96 atoms): 1,181 s on 8 vCPUs (AMD EPYC 9755).", "r²SCAN+rVV10 single points in our DFT code, with a search for lower electronic states and Bader charges (96 atoms): 1,334 s on 8 vCPUs (AMD EPYC 9755).", "the phases, bands and saddle relaxed again in r²SCAN, in our DFT code, with steps from PET-MAD (96 atoms): 162 s on 8 vCPUs (AMD EPYC 9755).", "r²SCAN single points in our DFT code, with a search for lower electronic states (96 atoms): 72 s on 8 vCPUs (AMD EPYC 9755).", "the phases, bands and saddle relaxed again in PBEsol, in our DFT code, with steps from PET-MAD (96 atoms): 545 s on 8 vCPUs (AMD EPYC 9755).", "PBEsol single points in our DFT code, with a search for lower electronic states (96 atoms): 667 s on 8 vCPUs (AMD EPYC 9755).", "the phases, bands and saddle relaxed again in LDA, in our DFT code, with steps from PET-MAD (96 atoms): 697 s on 8 vCPUs (AMD EPYC 9755).", "LDA single points in our DFT code, with a search for lower electronic states (96 atoms): 384 s on 8 vCPUs (AMD EPYC 9755).", "HSE06 single points in our DFT code, with a search for lower electronic states (96 atoms): 132 s on one H100."]}